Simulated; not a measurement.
{"material": "amorphous Si₇₀Al₃₀ oxynitride with 32% N", "nominal_atomic_percent": {"Al": 11.56, "N": 19.67, "O": 41.79, "Si": 26.98}, "how_its_cells_were_made": "The learned potential PET-MAD-S 1.6 cooled 6 melts of about 100 atoms (starting temperature 3700 to 4100 K) at 82 to 91 K/ps, with its pressure corrected to DFT's, to 45% of their starting temperature, and then to 300 K in a few ps. VASP, in r²SCAN+rVV10 without spin, then relaxed each glass's atoms and volume at 0 K. Springs kept the hot anions from pairing. So fast a quench leaves more disorder than a real glass has, and the composition may really crystallise or unmix.", "cells": 6, "density": {"method": "The volume that VASP's r²SCAN+rVV10 gave after the learned potential's quench.", "known_error": "It was 4% from the measured density (root mean square) in 45 oxide glasses and dense films.", "g_per_cm3": 2.78}, "thermal_conductivity": {"method": "Calculated by the harmonic theory of Allen and Feldman, in r²SCAN+rVV10 without spin, by our plane-wave PAW DFT code. That relaxed each cell's atoms again at its volume, to 0.003 eV/Å, and found its force constants by perturbation theory, at 500 eV and Γ. They were interpolated to 4×4×4 wavevectors, with the long-ranged forces of the Born charges. A mode's diffusivity sums its couplings to the others by the heat flux, and we gave that sum's delta function a Gaussian's standard deviation of 1.6 to 1.7 meV, which is four spacings of the lower half of the modes. The modes have Bose–Einstein statistics, and the structure is frozen at every temperature. Anharmonicity, the long free paths of sound waves, any electrons' heat and a film's interfaces are left out.", "known_error": "It usually reads low, and it failed its check on films. For about 55 bulk oxide glasses at room temperature, it gave a median 0.8 of the measured value, and 0.65 to 1.1 for eight in ten. About a quarter of those were measured as diffusivities, which we multiplied by our own heat capacities. For 19 oxide and nitride films the median was 0.8 too, but that range was 0.5 to 1.6, and it predicted the changes between one laboratory's films no better than assuming none. In–Zn and In–Ga–Zn oxides read 0.45 to 0.75, and no oxide of Hf or Zr could be checked. Other temperatures are nearly unchecked, and the cold values can be much lower still, as Si₃N₄'s was at 100 K.", "numerical_tests": "In tests on three to fourteen oxide cells each, other k-points, a higher cutoff or HSE06 moved the value at 300 K by under 2%. Twice the atoms moved Al₂O₃'s by 2%, and SiO₂'s by −1 ± 8%. VASP's force constants, with our own sum, agreed within 3% in two cells.", "cautions": ["Some of these results are doubtful; see the notes after them."], "at_300_k_w_per_m_k": 1.16, "its_standard_error_over_the_cells": 0.02, "by_cell_at_300_k_w_per_m_k": {"1": 1.19, "2": 1.12, "3": 1.14, "4": 1.2, "5": 1.19, "6": 1.12}, "thermal_diffusivity_at_300_k_mm2_per_s": 0.568, "by_temperature_w_per_m_k": {"100 K": 0.474, "150 K": 0.726, "200 K": 0.914, "250 K": 1.05, "300 K": 1.16, "400 K": 1.3, "500 K": 1.38, "600 K": 1.44}, "notes_on_the_results": {"cautions": ["In cell 5, halving or doubling the Gaussian changes the value at 100 K by 11%."]}}, "minimum_thermal_conductivity": {"method": "Cahill and Pohl's formula, for comparison, with the speeds of sound from Voigt's averages of VASP's r²SCAN+rVV10 elastic constants. For those a learned potential proposed how the ions follow a strain.", "known_error": "For about 75 oxides and nitrides, the value at 300 K was a median 1.0 times the measured one, and 0.7 to 1.6 for eight in ten. Such cells' Young's moduli average about a fifth under the measured ones, so the speeds are probably a tenth low.", "longitudinal_and_transverse_speeds_km_per_s": [7.9, 4.52], "at_300_k_w_per_m_k": 1.4, "at_high_temperature_w_per_m_k": 1.8}, "thermodynamics": {"method": "Our harmonic sums over the same r²SCAN+rVV10 modes of our DFT code, at constant volume.", "known_error": "They weren't checked against measurements. They leave out anharmonicity, expansion, the glass transition and the configurational entropy.", "heat_capacity_j_per_g_k": {"100 K": 0.217, "150 K": 0.376, "200 K": 0.515, "250 K": 0.634, "300 K": 0.733, "400 K": 0.88, "500 K": 0.978, "600 K": 1.04}, "vibrational_entropy_at_300_k_j_per_k_and_mole_of_atoms": 12.3, "zero_point_energy_mev_per_atom": 103.0}, "vibrations": {"method": "Our sums over the same harmonic r²SCAN+rVV10 modes and Allen–Feldman diffusivities of our DFT code, with the cells pooled. A participation ratio is 1 where all atoms share a mode's energy equally.", "known_error": "They weren't checked against measurements. In four cells of various glasses, VASP's wavenumbers agreed within about 5 cm⁻¹ (root mean square). So small a cell describes the lowest band poorly, and overstates a localised mode's participation ratio.", "columns": ["per cent of the modes", "their mean diffusivity in mm²/s", "per cent of the conductivity at 300 K", "their mean participation ratio at Γ", "per cent of the infrared intensity at Γ, by the Born charges of every cell"], "by_wavenumber_per_cm": {"0 to 100": [2.6, 1.294, 9.7, 0.32, 0.2], "100 to 200": [10.3, 0.794, 23.3, 0.47, 0.8], "200 to 300": [13.0, 0.679, 23.4, 0.46, 2.1], "300 to 400": [13.4, 0.57, 18.1, 0.48, 4.9], "400 to 500": [11.6, 0.446, 10.7, 0.47, 8.4], "500 to 600": [8.3, 0.403, 5.8, 0.4, 6.7], "600 to 700": [7.9, 0.349, 3.9, 0.36, 7.4], "700 to 800": [8.0, 0.245, 2.2, 0.29, 11.1], "800 to 900": [6.8, 0.185, 1.1, 0.19, 15.5], "900 to 1000": [5.8, 0.174, 0.7, 0.15, 17.0], "1000 to 1100": [7.0, 0.226, 0.8, 0.17, 16.4], "1100 to 1200": [4.4, 0.243, 0.4, 0.12, 7.1], "1200 to 1300": [1.0, 0.175, 0.1, 0.05, 2.0], "1300 to 1400": [0.1, 0.035, 0.0, 0.02, 0.4]}}, "dielectric_response": {"method": "Perturbation theory in r²SCAN+rVV10 by our DFT code, on a shifted 2×2×2 mesh, with the ions' part from the harmonic modes at Γ. One soft mode can dominate that part in a cell, so these are medians over every cell.", "known_error": "These weren't themselves checked against measurements. In 356 oxide cells both constants were a median 2% above those of a method in VASP, whose static constant erred by about 25% against measured oxides. That one was 1.6 to 1.8 times too high for five of nine films with much La or Zr, and only 0.4 to 0.6 of the four highest measured constants, those of Nb₂O₅, SrTa₂O₆, LaLuO₃ and a bismuth borate.", "electronic_dielectric_constant": 2.92, "static_dielectric_constant": 6.62, "mean_born_charges_e": {"Al": 2.73, "N": -2.15, "O": -1.83, "Si": 3.22}}, "run_times": ["r²SCAN+rVV10 relaxation, perturbation theory with a field and Allen–Feldman sums in our DFT code, 6 runs (96 to 101 atoms): 303 to 484 s each on 16 vCPUs (AMD EPYC)."]}